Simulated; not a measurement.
{"formula": "Bi2TeSe2", "space_group": "R-3m", "property": "lattice thermal conductivity", "of": {"temperature_K": 600}, "method": {"name": "the phonons' Boltzmann equation with three-phonon, four-phonon and isotope scattering, and wave-like tunnelling between branches, on forces from r²SCAN+rVV10", "program": "The DFT code, phono3py 4.13 and FourPhonon 1.3, with our own scripts for the force constants", "known_error": "In our test of r²SCAN+rVV10 near 300 K on 14 crystals of layers or chains, and none of molecules, it was typically a factor of 1.4 from the measured value, and mostly too high."}, "notes": ["Te and Se are ordered here on sites with like surroundings, over which a real sample may mix them at random. The conductivity is the ordered model's. Scattering by disorder is left out, so the disordered alloy's may be several times lower, above all where it mixes unlike masses.", "The conductivity is a mean over directions, for the perfect lattice as it is at 0 K, whether or not that survives to this temperature.", "The force constants were fitted to the forces in 114 randomly displaced supercells, with Born charges found by perturbation theory with r²SCAN.", "The strongest bonds set the cubic forces' share, which says little of a loosely held atom.", "The carriers' medians are weighted by the heat that each mode carries, and that of the free path needn't be the product of the other two. These medians follow whichever modes still carry the heat, so more scattering can raise them.", "Branches are counted from the lowest at each wavevector.", "The phonons' mesh has 2,601 wavevectors, and a listed mode's share of the heat is that of all its equivalent wavevectors together. The modes nearest Γ also stand for the longer waves that the mesh misses, so their shares, and those of the lowest frequencies, depend on the mesh.", "Tunnelling between branches is in the conductivity, and is left out of the shares of the heat and of the medians. Tunnelling isn't calculated again for any figure in grains, with one isotope or without four-phonon scattering.", "The grains' walls are taken to scatter every phonon.", "Wavevectors q are in the reciprocal axes of the conventional cell.", "The vibrations are calculated without spin–orbit coupling, which can shift them with such heavy atoms.", "The remaining notes are on the crystal's structure and ground state.", "The ground state's two gaps alone don't show whether spin–orbit coupling has inverted the bands.", "Without spin–orbit coupling, the gap in r²SCAN+rVV10 of a compound of Pb, Bi or Po can be far wider than the real one, as it is in PbTe and Bi₂Te₃.", "With spin–orbit coupling a gap in r²SCAN+rVV10 is usually too narrow, unless the bands are inverted, so it needn't be nearer the real one than the gap without."], "caution": "Some of these results are doubtful; see the notes after them.", "values": {"conductivity_W_per_m_K": 0.89, "conductivity_by_axis_W_per_m_K": {"a": 1.1, "b": 1.1, "c": null}, "isotopically_pure_conductivity_W_per_m_K": 0.89, "conductivity_in_100_nm_grains_W_per_m_K": 0.74, "lattice_thermal_diffusivity_mm2_per_s": 0.67, "isochoric_heat_capacity_MJ_per_m3_K": 1.33, "heat_carriers": {"median_free_path_nm": 11, "median_speed_km_per_s": 1.4, "median_lifetime_ps": 7.7, "percent_of_heat_capacity_that_carries_half_the_heat": 1.6}, "frequency_below_which_heat_is_carried_cm-1": {"50%": 27, "90%": 85}, "percent_of_heat_by_frequency_cm-1": {"0 to 20": 36, "20 to 40": 35, "40 to 60": 12, "60 to 80": 6, "80 to 100": 5, "100 to 120": 2, "over 120": 5}, "percent_of_heat_by_branch": {"1": 29, "2": 24, "3": 26, "4": 4, "5": 4, "6": 3, "7 to 15": 12}, "modes_that_carry_the_most_heat": [{"branch": 3, "at": "q = (1/17, 0, 0)", "equivalent_wavevectors": 6, "frequency_cm-1": 17, "speed_km_per_s": 3.2, "lifetime_ps": 23, "percent_of_heat": 3.9}, {"branch": 3, "at": "q = (0, 0, 1/3)", "equivalent_wavevectors": 2, "frequency_cm-1": 8, "speed_km_per_s": 2.1, "lifetime_ps": 210, "percent_of_heat": 3.6}, {"branch": 3, "at": "q = (1/17, 0, 1/3)", "equivalent_wavevectors": 6, "frequency_cm-1": 17, "speed_km_per_s": 2.6, "lifetime_ps": 35, "percent_of_heat": 3.3}, {"branch": 1, "at": "q = (1/17, 0, 0)", "equivalent_wavevectors": 6, "frequency_cm-1": 8, "speed_km_per_s": 1.7, "lifetime_ps": 52, "percent_of_heat": 2.7}, {"branch": 2, "at": "q = (0, 1/17, 1/3)", "equivalent_wavevectors": 6, "frequency_cm-1": 8, "speed_km_per_s": 1.4, "lifetime_ps": 76, "percent_of_heat": 2.1}, {"branch": 2, "at": "q = (1/17, 0, 0)", "equivalent_wavevectors": 6, "frequency_cm-1": 10, "speed_km_per_s": 1.8, "lifetime_ps": 35, "percent_of_heat": 2.0}, {"branch": 3, "at": "q = (0, 1/17, 1/3)", "equivalent_wavevectors": 6, "frequency_cm-1": 21, "speed_km_per_s": 2.9, "lifetime_ps": 14, "percent_of_heat": 1.5}, {"branch": 1, "at": "q = (1/17, 0, 1/3)", "equivalent_wavevectors": 6, "frequency_cm-1": 10, "speed_km_per_s": 1.7, "lifetime_ps": 37, "percent_of_heat": 1.4}], "heat_capacity_weighted_anharmonic_linewidth_percent_of_frequency": 7.7, "cubic_forces_at_classical_thermal_displacements_percent_of_harmonic": 30, "four_phonon_percent_of_heat_carrying_phonons_scattering": 13, "tunnelling_percent_of_conductivity": 17}, "structure": {"cell": {"a": 4.236, "c": 29.873}, "sites": [["Bi", "6c", 0, 0, 0.4043], ["Te", "3a", 0, 0, 0], ["Se", "6c", 0, 0, 0.2122]], "relaxed_in": "r²SCAN+rVV10", "starting_structure": "a calculated one from the Materials Project"}, "ground_state": {"method": "r²SCAN+rVV10", "program": "dft", "energy_above_hull_meV_per_atom": 41, "magnetic_order": "none"}, "notes_on_the_results": {"notes": ["The lowest value by direction isn't settled, since much of it is tunnelling between modes, which this method overestimates across weakly bound layers or chains. So only the highest counts as a value.", "The conductivity would be 14% higher without four-phonon scattering, and 2% lower in the relaxation-time approximation.", "Our own correction for the longest sound waves, which phono3py's mesh samples poorly, gives 8% of the conductivity.", "At 600 K its phonons are strongly damped. Heat then also shifts their frequencies, which is left out, and can change the value by a third or more.", "A separate calculation of its harmonic spectrum, by frozen waves, found no imaginary mode at its own wavevectors.", "The remaining notes are on the crystal's structure and ground state.", "Another structure of this formula, one from the Materials Project in space group R3m, lies 40 meV per atom below the crystal."]}, "run_times": {"this_property": ["Drawing of randomly displaced supercells: 1 s on 4 vCPUs (Intel Xeon).", "r²SCAN+rVV10 single point, 62 runs: from 12 s to 74 s (both of those: 25 atoms, 8 k-points) on 4 vCPUs, summing to 38 min.", "r²SCAN+rVV10 single point, 53 runs: from 7 s to 67 s (both of those: 30 atoms, 2×2×2 k-mesh) on 16 vCPUs, summing to 17 min.", "r²SCAN+rVV10 single point, 3 runs (30 atoms): from 3 s (2×2×2 k-mesh) to 3 s (12 k-points) on one H100 GPU, summing to 9 s.", "r²SCAN DFPT permittivity and Born charges with their ground state (5 atoms, 200 k-points, 1,350-point k-mesh for the density and further k-points of its own for the field's response): 5 s on one H100 GPU.", "phono3py and FourPhonon, phonon Boltzmann transport with three-phonon scattering and randomly sampled four-phonon processes, after a fit of force constants to given forces (5 atoms, 2,601 three-phonon q-points): 4.6 min on 16 vCPUs (AMD EPYC).", "Together these used 8.3 vCPU-hours and 14 s of an H100."]}}